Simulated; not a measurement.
{"formula": "Ag3SnP7", "space_group": "P2_1/m", "property": "surface energy and band edges", "of": {"face": "(0 1 0)", "terminations": ["AgSnP, with Ag at 1.63 Å beneath it as cut", "Ag, with 2 P at 0.16 Å beneath it as cut"]}, "method": {"name": "r²SCAN on a slab, with HSE06 for the band edges that are marked so", "program": "dft", "known_error": "In our tests on ten faces, ionisation energies were on average 0.4 eV off in HSE06 and 0.8 in r²SCAN, and up to 1.1 and 1.7 too low (MgO), and seven faces' affinities 0.3 and 0.4 eV off on average, and up to 0.9 and 1.2; the surface energy is untested."}, "notes": ["The band edges are the crystal's own, and leave out the face's states in the gap, which either side may hold.", "The cut breaks 2.5 Ag–P (2.52 Å), 2.5 Ag–Sn (2.86 Å), 2.5 P–P (2.20 Å) and 2.5 Sn–P (2.62 Å) bonds per nm², besides 2.5 Ag–Ag (2.93 Å) contacts, for the two new faces together.", "The slab's two sides differ, so its energy and stress are their means, and any pair of numbers is in the order of the terminations.", "The slab is bare and stoichiometric. A learned potential (PET-OMat) chose its cut and starting positions, from which r²SCAN relaxed it, with its middle held. A reconstruction may have been missed.", "The values leave out spin–orbit coupling."], "structure": {"cell": {"a": 6.387, "b": 11.139, "c": 6.539, "beta": 108.28}, "sites": [["Ag", "2e", 0.0745, 0.25, 0.3252], ["Ag", "4f", 0.3084, 0.6033, 0.684], ["Sn", "2e", 0.6922, 0.25, 0.9569], ["P", "2e", 0.2695, 0.25, 0.7257], ["P", "4f", 0.1664, 0.081, 0.8412], ["P", "4f", 0.1958, 0.5901, 0.2833], ["P", "4f", 0.2788, 0.0888, 0.195]], "relaxed_in": "r²SCAN", "starting_structure": "a measured one from the Crystallography Open Database", "slab": {"atoms": 44, "thickness_A": 22.3, "surface_cell": {"a": 6.39, "b": 6.54, "gamma": 108.3}}}, "values": {"mean_surface_energy_J_per_m2": 0.8, "ionisation_energy_eV": [4.52, 5.04], "electron_affinity_eV": [3.82, 4.34], "ionisation_energy_hse06_eV": [4.71, 5.28], "electron_affinity_hse06_eV": [3.62, 4.18], "empty_surface_states_below_conduction_bottom_eV": 0.43, "mean_tensile_surface_stress_averaged_over_directions_N_per_m": 0.0, "outer_atoms_move_out_from_slab_middle_A": [{"Sn": -0.17, "P": 0.24, "Ag": -0.29}, {"Ag": -0.43}]}, "ground_state": {"method": "r²SCAN", "program": "dft", "energy_above_hull_meV_per_atom": 0, "magnetic_order": "none"}, "notes_on_the_results": {"notes": ["Another cut of this face gives 0.82 J/m².", "The remaining notes are on the crystal's structure and ground state.", "At its size, the gap in r²SCAN is typically 20 to 40% too narrow, by our tests, and can be under half the real one."]}, "run_times": {"this_property": ["The learned potential PET-OMat, first guess at the structure, which DFT may not use (22 atoms): 8 s on 4 vCPUs (AMD EPYC).", "The learned potential PET-OMat, screening and relaxations of candidate slabs, 3 runs (at most 128 atoms): from 84 s (1 face) to 7.0 min (13 faces) on 16 vCPUs (AMD EPYC), summing to 9.8 min.", "r²SCAN relaxation in a fixed cell, 10 runs (cell with vacuum): from 28 s (22 atoms, 16 k-points, 14 steps) to 3.5 min (88 atoms, 20 k-points, 7 steps) on 16 vCPUs (AMD EPYC), summing to 11 min.", "r²SCAN single point, 18 runs: from 9 s (44 atoms, 6 k-points, cell with vacuum) to 4.3 min (88 atoms, 48 k-points, cell with vacuum) on 16 vCPUs (AMD EPYC), summing to 16 min.", "r²SCAN single point (22 atoms, 9 k-points, cell with vacuum): 24 s on 4 vCPUs (Intel Xeon).", "r²SCAN single point with band energies, 3 runs (cell with vacuum): from 46 s (44 atoms, 25 k-points, bands at 20 k-points) to 98 s (66 atoms, 45 k-points, bands at 14 k-points) on 16 vCPUs (AMD EPYC), summing to 3.3 min.", "r²SCAN single point with band energies, 2 runs (22 atoms, bands at 1 k-point): 21 s (40 k-points) and 24 s (48 k-points) on 4 vCPUs (AMD EPYC).", "HSE06 single point with band energies (22 atoms, 40 k-points, bands at 5 k-points): 37 s on 32 vCPUs (AMD EPYC).", "HSE06 single point, 4 runs (cell with vacuum): from 36 s (22 atoms, 9 k-points) to 3.5 min (44 atoms, 8 k-points) on 16 vCPUs (AMD EPYC), summing to 8.5 min.", "Together these used 13 vCPU-hours.", "These runs were for 4 cuts of its faces together."]}}